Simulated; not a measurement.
{"formula": "CaPb2SnBr8", "space_group": "P2/m", "property": "electric field gradients and quadrupole couplings", "method": {"name": "r²SCAN+rVV10", "program": "dft", "known_error": "In our tests on 74 crystals, 83 quadrupole couplings of various elements lay typically 10% from the measured ones, and within 25% four times in five, though small ones can be far off."}, "notes": ["The gradients are for atoms at rest. Vzz is the tensor's principal value of largest size. A coupling is the size of eQVzz/h, for the isotope's tabulated quadrupole moment Q (Stone, IAEA, INDC(NDS)-0833, 2021). A site's number counts its element's sites in the structure's order.", "Spin–orbit coupling is left out, which can move the gradients at and beside Pb and Sn. In our tests it moved some heavy elements' by next to nothing, and Bi's in Bi₂Se₃ by over half.", "We haven't compared a gradient at Pb with measurement, so the known error doesn't cover it.", "The remaining notes are on the crystal's structure and ground state.", "Without spin–orbit coupling, the gap in r²SCAN+rVV10 of a halide of Tl or Pb is typically about 10% too narrow.", "With spin–orbit coupling a gap in r²SCAN+rVV10 is usually too narrow, so it needn't be nearer the real one than the gap without."], "caution": "Some of these results are doubtful; see the notes after them.", "structure": {"cell": {"a": 6.703, "b": 8.82, "c": 7.046, "beta": 90.16}, "sites": [["Ca", "1a", 0, 0, 0], ["Pb", "2l", 0.5, 0.2475, 0.5], ["Sn", "1b", 0, 0.5, 0], ["Br", "2m", 0.2377, 0, 0.6574], ["Br", "2n", 0.2431, 0.5, 0.6508], ["Br", "4o", 0.246, 0.2442, 0.144]], "relaxed_in": "r²SCAN+rVV10", "starting_structure": "a calculated one from the Alexandria database"}, "values": {"sites": {"Ca": {"Vzz_1e21_V_per_m2": -0.59, "asymmetry": 0.69, "isotope": "43Ca", "quadrupole_coupling_size_MHz": 0.586, "highest_NQR_line_MHz": 0.119}, "Pb": {"Vzz_1e21_V_per_m2": -4.33, "asymmetry": 0.56}, "Sn": {"Vzz_1e21_V_per_m2": -1.87, "asymmetry": 0.95}, "Br1": {"Vzz_1e21_V_per_m2": -15.3, "asymmetry": 0.34, "Vzz_axis": "at 74° to its shortest bond (to Ca)", "isotope": "79Br", "quadrupole_coupling_size_MHz": 114, "highest_NQR_line_MHz": 58.2}, "Br2": {"Vzz_1e21_V_per_m2": -17.9, "asymmetry": 0.72, "Vzz_axis": "at 79° to its shortest bond (to Sn)", "isotope": "79Br", "quadrupole_coupling_size_MHz": 133, "highest_NQR_line_MHz": 72.3}, "Br3": {"Vzz_1e21_V_per_m2": -15.8, "asymmetry": 0.78, "Vzz_axis": "at 77° to its shortest bond (to Ca)", "isotope": "79Br", "quadrupole_coupling_size_MHz": 118, "highest_NQR_line_MHz": 64.8}}}, "ground_state": {"method": "r²SCAN+rVV10", "program": "dft", "energy_above_hull_meV_per_atom": 41, "magnetic_order": "none"}, "notes_on_the_results": {"notes": ["By Löwdin's projections, Br1's p orbital along the axis of Vzz holds 1.92 electrons, and the two across it 1.76 each on average; Br2's p orbital along the axis of Vzz holds 1.93 electrons, and the two across it 1.73 each on average; Br3's p orbital along the axis of Vzz holds 1.92 electrons, and the two across it 1.76 each on average. These counts move charge from anions to cations, so they compare only between sites with like neighbours, and to about 0.03 electron. In our tests an imbalance of under 0.2 electron followed the gradient poorly.", "Where the asymmetry is near 1, Vzz's sign and axis say little."]}, "run_times": {"this_property": ["r²SCAN+rVV10 single point with electric field gradients (12 atoms, 96 k-points): 13 s on 16 vCPUs (Intel Xeon).", "r²SCAN+rVV10 single point (12 atoms, 96 k-points): 16 s on 16 vCPUs (Intel Xeon).", "Together these used 7.7 vCPU-minutes."]}}